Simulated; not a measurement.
{"formula": "Ga3BN4", "space_group": "Cm", "property": "core-level binding energy in X-ray photoemission", "of": {"line": "N 1s"}, "method": {"name": "HSE06 without the valence electrons' spin–orbit coupling, with a core electron taken out of one atom in a supercell of 72 atoms, and the valence electrons relaxed (ΔSCF)", "program": "dft", "known_error": "In our tests without moments, this calculation in HSE06 missed 25 measured lines of B to Ti by 0.45 eV on average, mostly on the low side."}, "notes": ["The hole leaves the supercell charged. The DFT code adds 0.43 eV for its periodic images, with the electrons' permittivity of 5.3 to 5.5 that it gives in r²SCAN.", "Counted from the valence band's top, an energy tells as much of that top as of the atom's charge, and a spectrum that is counted from the Fermi level would lie higher.", "The sites of N are numbered as the structure lists them, and a value without a site is the mean over its atoms.", "The energies are the calculation's own, with no measured line to set their scale. In the supercell, the DFT code's search for a lower state of the electrons was off. Satellites, vibrations and surfaces are left out.", "The remaining notes are on the crystal's structure and ground state.", "The gap in r²SCAN is typically 20 to 30% too narrow, by our tests."], "caution": "The crystal's structure or ground state is in some doubt; see the notes after the results.", "values": {"binding_energy_from_the_valence_band_top_eV": 395.1, "binding_energy_from_the_valence_band_top_by_site_eV": {"N1": 394.69, "N2": 395.31, "N3": 395.15, "N4": 395.26}, "counted_from": "the valence band's top"}, "structure": {"cell": {"a": 11.122, "b": 3.045, "c": 5.264, "beta": 117}, "sites": [["Ga", "2a", 0, 0, 0], ["Ga", "2a", 0.2404, 0, 0.5795], ["Ga", "2a", 0.4822, 0, 0.4809], ["B", "2a", 0.7351, 0, 0.0501], ["N", "2a", 0.0517, 0, 0.3894], ["N", "2a", 0.2871, 0, 0.256], ["N", "2a", 0.5748, 0, 0.8993], ["N", "2a", 0.8011, 0, 0.8373]], "relaxed_in": "r²SCAN", "starting_structure": "an ordered model of a disordered alloy, made by putting other elements into a structure from the Materials Project or the Crystallography Open Database and relaxing it with the learned potential PET-OMat"}, "ground_state": {"method": "r²SCAN", "program": "dft", "energy_above_hull_meV_per_atom": 271, "magnetic_order": "none"}, "notes_on_the_results": {"notes": ["The same calculation in plain r²SCAN gives a mean of 396.11 eV. Part of that difference is the core's own, and alike in all of the element's crystals.", "The remaining notes are on the crystal's structure and ground state.", "Another structure of this formula, one from the Materials Project in space group P-43m, lies 45 meV per atom below the crystal."]}, "run_times": {"this_property": ["HSE06 single point (8 atoms, 48 k-points): 8 s on 16 vCPUs (AMD EPYC).", "r²SCAN DFPT permittivity and Born charges with their ground state (8 atoms, 240 k-points, further k-points of its own for the field's response): 15 s on 16 vCPUs (AMD EPYC).", "pydefect, image-charge correction: 2 s on 4 vCPUs (AMD EPYC).", "HSE06 ΔSCF core-level binding energy from a ground state and a spin-polarised core-hole run, 4 runs (72 atoms, 6 k-points): 21 to 27 min each on 16 vCPUs (AMD EPYC), summing to 91 min.", "r²SCAN single point (8 atoms, 54 k-points): 7 s on 4 vCPUs (AMD EPYC).", "r²SCAN ΔSCF core-level binding energy from a ground state and a spin-polarised core-hole run, 4 runs (72 atoms, 6 k-points): 41 to 78 s each on 16 vCPUs (AMD EPYC), summing to 4.2 min.", "Together these used 25 vCPU-hours."]}}